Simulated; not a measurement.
{"formula": "LaPdBi", "space_group": "F-43m", "property": "relaxed structure and ground state", "method": {"name": "AM05", "program": "VASP 6.6.1", "in_general": "The crystal is relaxed with density functional theory in VASP, a plane-wave PAW code, using AM05, a GGA functional, with spin. DFT starts from a learned potential's guess (PET-MAD or PET-OMat) where that lies near the starting structure, and from the starting structure too where the guess goes far. A few collinear magnetic orders are tried wherever a moment survives, and the relaxation keeps the starting symmetry unless such an order lowers it. All this is at 0 K, for perfectly ordered crystals, without zero-point energy, spin–orbit coupling, a Hubbard U or long-range dispersion forces. VASP gives the energies, forces and stresses, and our own optimiser moves the atoms and the cell, with the stress corrected for the finite cutoff.", "caveats": ["Spin–orbit coupling, which is left out, may narrow or close this gap. In our tests on 266 insulators with bismuth, pooled over methods from PBE and r²SCAN to hybrids and G₀W₀, it took 0.45 eV off the gap in the median, and up to 1.7."]}, "structure": {"cell": {"a": 6.846}, "sites": [["La", "4a", 0, 0, 0], ["Pd", "4c", 0.25, 0.25, 0.25], ["Bi", "4b", 0.5, 0.5, 0.5]], "relaxed_in": "AM05", "starting_structure": "a calculated one from the Materials Project", "before_relaxation": {"space_group": "F-43m", "cell": {"a": 6.925}, "sites": [["La", "4a", 0, 0, 0], ["Pd", "4c", 0.25, 0.25, 0.25], ["Bi", "4b", 0.5, 0.5, 0.5]]}}, "values": {"volume_Å3_per_atom": 26.74, "density_g_per_cm3": 9.41, "formation_energy_eV_per_atom": -0.972, "band_gap_eV": 0.32, "least_direct_gap_eV": 0.46, "magnetic_order": "none"}, "notes_on_the_results": {"notes": ["Relaxed LaPdBi: space group F-43m, 3 atoms in the primitive cell, 26.74 Å³ per atom, 9.41 g/cm³", "Neighbours: La has 4 Pd at 2.96 Å and 6 Bi at 3.42 Å. Pd has 4 Bi at 2.96 Å and 4 La at 2.96 Å. Bi has 4 Pd at 2.96 Å and 6 La at 3.42 Å.", "Formation energy: −0.972 eV per atom, from double hcp La (space group P6_3/mmc), fcc Pd (space group Fm-3m) and rhombohedral Bi (space group R-3m).", "Magnetism: no moments survive from a start with parallel spins.", "Band gap (AM05): 0.32 eV, indirect, from Γ to a point near k = (0.73, 0, 0). The least direct gap is 0.46 eV, at Γ. Spin–orbit coupling, which is left out, may narrow or close this gap. In our tests on 266 insulators with bismuth, pooled over methods from PBE and r²SCAN to hybrids and G₀W₀, it took 0.45 eV off the gap in the median, and up to 1.7. Here k is in the reciprocal axes of the conventional cell."]}, "run_times": {"this_calculation": ["VASP, AM05 single point, 2 runs (3 atoms): 15 s (6×6×6 k-mesh) and 19 s (4×4×4 k-mesh, spin-polarised, light settings) on 16 vCPUs (Intel Xeon).", "The learned potential PET-OMat, finite-difference Hessian to precondition DFT's relaxation (3 atoms): 8 s on 4 vCPUs (Intel Xeon).", "VASP, AM05 relaxation (3 atoms, 5×5×5 k-mesh, 3 steps): 32 s on 16 vCPUs (Intel Xeon).", "VASP, AM05 single point with band energies (3 atoms, 6×6×6 k-mesh, bands at 77 k-points): 31 s on 16 vCPUs (Intel Xeon).", "Together these used 26 vCPU-minutes."]}}